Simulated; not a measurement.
{"formula": "AgInSe2", "space_group": "P3m1", "property": "Bader charges", "method": {"name": "r²SCAN+rVV10, with Bader's analysis of the density", "program": "our DFT code", "known_error": "In our tests on over 100 crystals, our DFT code's and VASP's mean charges of an element differed by 0.01 e in the median, and by about 0.3 e at most, in perchlorates, where our DFT code's match a calculation with all the electrons."}, "notes": ["Sites are numbered by element in the order of the structure's list, and are given only where an element's atoms differ by 0.05 e or more.", "A Bader charge is not an oxidation state: in a salt it's usually smaller, and in an alloy it also counts how the atoms share the space.", "Our own script averages the atoms' charges, and gives any maximum of the density on a bond between two like atoms of a non-metal or metalloid to those atoms.", "Electrons between the atoms, as in an electride, count as an atom's unless the density has a maximum there.", "The remaining notes are on the crystal's structure and ground state.", "r²SCAN+rVV10 puts Cu's and Ag's filled d levels too high, so such a compound's gap is typically 0.6 to 1.1 eV too narrow, and can close."], "values": {"mean_charges_e": {"Ag": 0.31, "In": 1.09, "Se": -0.7}, "charges_of_unlike_sites_e": {"Se1": -0.76, "Se2": -0.64}, "mean_basin_volumes_Å3": {"Ag": 23.3, "In": 22.5, "Se": 32.8}}, "structure": {"cell": {"a": 4.288, "c": 7.001}, "sites": [["Ag", "1a", 0, 0, 0], ["In", "1b", "1/3", "2/3", 0.4533], ["Se", "1a", 0, 0, 0.6114], ["Se", "1b", "1/3", "2/3", 0.0952]], "relaxed_in": "r²SCAN+rVV10", "starting_structure": "a calculated one from the Alexandria database"}, "ground_state": {"method": "r²SCAN+rVV10", "program": "our DFT code", "energy_above_hull_meV_per_atom": 94, "magnetic_order": "none"}, "notes_on_the_results": {"notes": ["The remaining notes are on the crystal's structure and ground state.", "The crystal lies 94 meV per atom above another structure of this formula, a measured one (COD 1509409) in space group I-42d."]}, "run_times": {"this_property": ["Our DFT code, r²SCAN+rVV10 single point with Bader charges (4 atoms, 2,304 k-points): 33 s on 4 vCPUs (AMD EPYC)."]}}